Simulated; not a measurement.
{"formula": "Ba3SrIr2O9", "space_group": "P-3m1", "property": "band gap", "method": {"name": "HSE06, without phonons or spin–orbit coupling", "program": "dft", "known_error": "In our tests HSE06 and r²SCAN disagreed on which magnets are half-metals, as on Co₂MnSi and Co₂FeSi, and we have no test of one spin's gap against measurement."}, "notes": ["HSE06 exaggerates a metal's splitting of the spins, and can make a half-metal of one that really has no such gap, or no moments.", "The calculation keeps the crystal's symmetry, so it could miss a gap that needs orbitals or charges to order, or atoms to pair.", "Spin–orbit coupling, which is left out, can open a gap in a partly filled 4d or 5d shell.", "An atomic sphere holds only a third to three quarters of a 4d or 5d ion's spin.", "The remaining notes are on the crystal's structure and ground state.", "Without a U, r²SCAN can turn an insulating oxide or halide with moments into a metal.", "The magnetic orders were compared without spin–orbit coupling, which is strong on Ir, and can change which is lowest.", "r²SCAN can give a metal moments that are too large, or that the real one lacks, and can choose the wrong order."], "caution": "The crystal's structure or ground state is in some doubt; see the notes after the results.", "structure": {"cell": {"a": 5.889, "c": 7.355}, "sites": [["Ba", "1a", 0, 0, 0], ["Ba", "2d", "1/3", "2/3", 0.3233], ["Sr", "1b", 0, 0, 0.5], ["Ir", "2d", "1/3", "2/3", 0.8472], ["O", "3e", 0.5, 0, 0], ["O", "6i", 0.1813, 0.8187, 0.6962]], "relaxed_in": "r²SCAN", "starting_structure": "a calculated one from the Alexandria database"}, "values": {"band_gap_eV": 0.0, "gap_of_one_spin_eV": 3.67, "sizes_of_the_largest_moments_within_atomic_spheres_μB": {"Ir": 0.87, "O": 0.24}}, "ground_state": {"method": "r²SCAN", "program": "dft", "energy_above_hull_meV_per_atom": 9, "band_gap_eV": 0.0, "band_gap_with_spin_orbit_eV": 0.0, "magnetic_order": "ferromagnetic", "kind_of_order_is_decided_in_this_method": false}, "notes_on_the_results": {"notes": ["It is a half-metal in HSE06: the majority spin has a gap of 3.67 eV, with the Fermi level about 1.2 eV above the gap's lower edge.", "In r²SCAN it is a half-metal too.", "The remaining notes are on the crystal's structure and ground state.", "The magnetic order is undecided, since the lowest states are too close to rank with confidence.", "The Ir ions lie on a symmetry axis and, by a rough count from the net moment, may have their d level partly filled, and no run started from a Jahn–Teller distortion that alternates from ion to ion. So r²SCAN could have missed a gap that needs such a distortion, or an order of the orbitals or charges.", "Spin–orbit coupling takes the ground state's density of states at the Fermi level from 0.16 to 0.20 per eV per atom.", "By the formula's charges, its Ir has four 5d electrons, and in an octahedron spin–orbit coupling usually leaves such an ion with no moment (J = 0). So the real crystal may well have no moments on Ir, and no order of them. In our tests K₂OsBr₆ and Ba₂YIrO₆ kept their moments even with the coupling, though both are really non-magnetic (Warzanowski et al., doi:10.1103/PhysRevB.108.125120, 2023; and Hammerath et al., arXiv:1707.06027, 2017)."]}, "run_times": {"this_property": ["HSE06 single point with band energies, 2 runs (15 atoms, 100 k-points, bands at 6 k-points, spin-polarised): 91 s to 2.6 min each on 16 vCPUs (AMD EPYC).", "PBEsol+U single point, 4 runs (15 atoms, 18 k-points, spin-polarised): 9 to 16 s each on 4 vCPUs (AMD EPYC), summing to 51 s.", "PBEsol+U search for the lowest filling of the orbitals (15 atoms, 18 k-points, spin-polarised, light settings): 1.9 min on 4 vCPUs (AMD EPYC).", "Together these used 76 vCPU-minutes."]}}